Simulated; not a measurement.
{"formula": "KSr4(BO3)3", "space_group": "Ama2", "property": "relaxed structure and formation energy", "method": {"name": "r²SCAN", "program": "dft", "known_error": "On oxides and halides in our tests, it missed measured formation enthalpies by 0.07 eV per atom and volumes by 1% on average. Its competing phases and elements may have used any of our builds. Put on one zero, their energies agreed within 0.13 meV per atom in nine of ten, but about one magnetic run in fifty ended in another state."}, "notes": ["A learned potential took the relaxation's first steps, and DFT finished it. No distortion of lower symmetry was looked for, except any that an order of spins or orbitals brings, so the crystal may be unstable against one.", "The hull is built from a list of measured and predicted phases of these elements, in the same method. Most of those were relaxed by a learned potential and then loosely by DFT, which in a few left the potential's cell as it was.", "A label such as Sr1 counts that element's sites, in the structure's order.", "The formation energy is relative to bcc K, fcc Sr (ferromagnetic in r²SCAN, unlike the real metal; the moments lower that metal by about 8 meV per Sr atom), α-rhombohedral B and O₂ molecules.", "Our list of phases has no other structure of this formula, so none was compared.", "The gap in r²SCAN is typically 20 to 30% too narrow, by our tests."], "structure": {"cell": {"a": 11.033, "b": 11.971, "c": 6.89}, "sites": [["K", "4b", 0.25, 0.0832, 0.0024], ["Sr", "4a", 0, 0, 0.4566], ["Sr", "4b", 0.25, 0.3544, 0.2362], ["Sr", "8c", 0.0298, 0.2851, 0.6031], ["B", "4a", 0, 0, 0.8867], ["B", "4b", 0.25, 0.1246, 0.43], ["B", "4b", 0.25, 0.3296, 0.8153], ["O", "4a", 0, 0, 0.0858], ["O", "4b", 0.25, 0.0454, 0.5723], ["O", "4b", 0.25, 0.3541, 0.6206], ["O", "8c", 0.0257, 0.4022, 0.2865], ["O", "8c", 0.1419, 0.1659, 0.3501], ["O", "8c", 0.1419, 0.3132, 0.916]], "relaxed_in": "r²SCAN", "before_relaxation": {"source": "a measured one from the Crystallography Open Database", "space_group": "Ama2", "cell": {"a": 11.025, "b": 11.977, "c": 6.872}, "sites": [["K", "4b", 0.25, 0.0839, 0], ["Sr", "4a", 0, 0, 0.4569], ["Sr", "4b", 0.25, 0.3549, 0.2372], ["Sr", "8c", 0.0289, 0.2856, 0.6034], ["B", "4a", 0, 0, 0.8843], ["B", "4b", 0.25, 0.1249, 0.4297], ["B", "4b", 0.25, 0.3335, 0.8212], ["O", "4a", 0, 0, 0.0856], ["O", "4b", 0.25, 0.0455, 0.57], ["O", "4b", 0.25, 0.3535, 0.6206], ["O", "8c", 0.0249, 0.4022, 0.2858], ["O", "8c", 0.1418, 0.1664, 0.3515], ["O", "8c", 0.1415, 0.3141, 0.916]]}}, "values": {"formation_energy_eV_per_atom": -2.992, "energy_above_hull_meV_per_atom": 0, "cohesive_energy_eV_per_atom": 6.06, "band_gap_eV": 4.97, "gap_is_direct": false, "least_direct_gap_eV": 4.99, "density_g_per_cm3": 4.13, "volume_Å3_per_atom": 13.38, "magnetic_order": "none", "dimensions_of_bonding": 3, "is_polar": true, "nearest_neighbours_Å": {"B–O": 1.36, "Sr–O": 2.51, "K–O": 2.85}, "neighbours": {"K": "10 O at 2.85 to 3.39 Å [2 more O at 3.61 Å]", "Sr1": "9 O at 2.55 to 2.92 Å", "Sr2 and Sr3": "8 O at 2.51 to 2.67 Å", "B1, B2 and B3": "3 O at 1.36 to 1.40 Å", "O1": "1 B at 1.37 Å, 3 Sr (1 at 2.55 and 2 at 2.60 Å) and 2 K at 2.99 Å", "O2": "1 B at 1.36 Å, 3 Sr (1 at 2.55 and 2 at 2.92 Å) and 1 K at 3.00 Å", "O3": "1 B at 1.37 Å, 3 Sr (2 at 2.57 and 1 at 2.65 Å) and 1 K at 2.86 Å", "O4 and O6": "1 B at 1.39 Å, 4 Sr at 2.51 to 2.74 Å and 1 K at 3.06 to 3.39 Å", "O5": "1 B at 1.40 Å, 4 Sr at 2.57 to 2.67 Å and 1 K at 2.85 Å"}, "shortest_distances_of_other_pairs_Å": {"Sr–B": 2.88, "K–B": 2.99, "K–Sr": 3.3, "Sr–Sr": 3.56}, "lowest_mixture_of_other_formulas": [{"formula": "Sr3(BO3)2", "space_group": "R-3c", "share_of_atoms": 0.863, "formation_energy_eV_per_atom": -3.097, "structure_is_from": "the Materials Project"}, {"formula": "K3BO3", "space_group": "P2_1/c", "share_of_atoms": 0.137, "formation_energy_eV_per_atom": -2.101, "structure_is_by_analogy": true}], "energy_above_that_mixture_meV_per_atom": -31}, "measured": ["Measured at an unlisted temperature: a = 11.025 Å, b = 11.977 Å and c = 6.872 Å (Zhao et al., Journal of Solid State Chemistry, 2012; COD 1562914). The relaxed volume is 0.3% larger. In the measured cell, the relaxed fractional coordinates put every atom within 0.07 Å of its measured place.", "Measured: density 4.143 g/cm³ (powder, X-ray density, X-ray diffraction).", "Measured: optical gap 3.91 eV (powder, 298 K, diffuse reflectance).", "Measured: volume 13.40 Å³/atom (295 K, diffraction).", "Measured: volume 13.34 Å³/atom (296 K, diffraction)."], "notes_on_the_results": {"notes": ["Through its 9 O, Sr1 shares faces with 6 Sr, edges with 3 B, and corners with 6 Sr and 3 B. Through their 8 O, Sr2 and Sr3 each share faces with 6 Sr, edges with 2 B, and corners with 4 Sr and 4 B. Through its 3 O, each B shares edges with 3 Sr, and corners with 5 Sr. That count leaves out K.", "The relaxed crystal is itself among the listed phases, one from the Materials Project, and the Materials Project or the COD lists a sample in its space group.", "No moments survive from a start with parallel spins.", "The band gap is indirect, from the zone-boundary point k = (0, 1, 0) to Γ. The least direct gap lies at Γ. Here k is in the reciprocal axes of the conventional cell."]}, "run_times": {"relaxation_and_ground_state": ["The learned potential PET-MAD, first guess at the structure, which DFT may not use (34 atoms): 17 s on 4 vCPUs (AMD EPYC).", "r²SCAN single point (34 atoms, 24 k-points, spin-polarised): 46 s on 4 vCPUs (AMD EPYC).", "r²SCAN single point (34 atoms, 108 k-points): 22 s on 16 vCPUs (AMD EPYC).", "r²SCAN relaxation (34 atoms, 24 k-points, 4 steps): 17 s on 16 vCPUs (AMD EPYC).", "r²SCAN single point with band energies (34 atoms, 24 k-points, bands at 49 k-points): 34 s on 16 vCPUs (AMD EPYC).", "r²SCAN single point with band energies (34 atoms, 24 k-points, bands at 8 k-points): 26 s on 4 vCPUs (AMD EPYC).", "Together these used 25 vCPU-minutes."]}}